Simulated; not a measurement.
{"formula": "Sc6Ni5Zn", "space_group": "Cmmm", "property": "electric field gradients and quadrupole couplings", "method": {"name": "r²SCAN", "program": "our DFT code", "known_error": "In our tests on 74 crystals, 83 quadrupole couplings of various elements lay typically 10% from the measured ones, and within 25% four times in five, though small ones can be far off."}, "notes": ["The gradients are for atoms at rest. Vzz is the tensor's principal value of largest size. A coupling is the size of eQVzz/h, for the isotope's tabulated quadrupole moment Q (Stone, IAEA, INDC(NDS)-0833, 2021). A site's number counts its element's sites in the structure's order."], "caution": "Some of these results are doubtful; see the notes after them.", "structure": {"cell": {"a": 4.489, "b": 13.47, "c": 6.363}, "sites": [["Sc", "4k", 0, 0, 0.2419], ["Sc", "8n", 0, 0.3302, 0.2466], ["Ni", "2b", 0.5, 0, 0], ["Ni", "4i", 0, 0.1667, 0], ["Ni", "4j", 0, 0.1658, 0.5], ["Zn", "2c", 0.5, 0, 0.5]], "relaxed_in": "r²SCAN", "starting_structure": "a calculated one from the Alexandria database"}, "values": {"sites": {"Sc1": {"Vzz_1e21_V_per_m2": -0.45, "asymmetry": 0.7, "Vzz_axis": "along b", "isotope": "45Sc", "quadrupole_coupling_size_MHz": 2.4, "highest_NQR_line_MHz": 0.489}, "Sc2": {"Vzz_1e21_V_per_m2": 0.41, "asymmetry": 0.53, "Vzz_axis": "along its bonds to Ni and Zn", "isotope": "45Sc", "quadrupole_coupling_size_MHz": 2.19, "highest_NQR_line_MHz": 0.456}, "Ni1": {"Vzz_1e21_V_per_m2": 1.1, "asymmetry": 0.36, "isotope": "61Ni", "quadrupole_coupling_size_MHz": 4.32, "highest_NQR_line_MHz": 2.21}, "Ni2": {"Vzz_1e21_V_per_m2": -0.41, "asymmetry": 0.32, "isotope": "61Ni", "quadrupole_coupling_size_MHz": 1.59, "highest_NQR_line_MHz": 0.811}, "Ni3": {"Vzz_1e21_V_per_m2": 0.28, "asymmetry": 0.05, "isotope": "61Ni", "quadrupole_coupling_size_MHz": 1.1, "highest_NQR_line_MHz": 0.55}, "Zn": {"Vzz_1e21_V_per_m2": -0.56, "asymmetry": 0.34, "isotope": "67Zn", "quadrupole_coupling_size_MHz": 1.66, "highest_NQR_line_MHz": 0.488}}}, "ground_state": {"method": "r²SCAN", "program": "our DFT code", "energy_above_hull_meV_per_atom": 12, "magnetic_order": "none"}, "notes_on_the_results": {"notes": ["At Sc1, a coarser mesh of k-points changes the gradient by 17%.", "At Sc2, a coarser mesh of k-points changes the gradient by 16%.", "The gradient at Ni1, Ni2 and Ni3 is less sure than the known error says. In our repeats of gradients over 0.3 × 10²¹ V/m² that passed our other checks, our DFT code's and VASP's sizes differed by over a quarter at 17 of 48 sites of Ni and 12 of 44 of Ir, against 4% of all others.", "At Ni1, Ni2, Ni3 and Zn, a coarser mesh of k-points may change the gradient by up to a quarter, or by 0.04 × 10²¹ V/m² where it is small."]}, "run_times": {"this_property": ["Our DFT code, r²SCAN single point with electric field gradients, 2 runs (12 atoms): 17 s (480 k-points) and 26 s (960 k-points) on 16 vCPUs (AMD EPYC)."]}}